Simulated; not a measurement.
{"formula": "La4Sb2O", "space_group": "I4/mmm", "property": "optical response and colour of a metal", "method": {"name": "r²SCAN+rVV10", "program": "dft", "known_error": "In our tests on 21 metals, its reflectance near 633 nm missed the measured one by 4 percentage points in the median, but by 19 to 28 in copper, TiN and AuAl₂, and in an earlier test by 38 in VN."}, "notes": ["The spectrum is that of independent particles, without local fields or spin–orbit coupling. The free electrons' damping isn't calculated, but taken as 0.1 eV. The transitions between bands are smeared by 0.1 eV, and their lifetimes, which would smooth peaks and dips, are left out.", "A reflectance is a flat surface's at normal incidence, and the colour is that of its mirror reflection in daylight. They and ε are means over polarisations. The film is free-standing and has that mean ε, and the sunlight is AM1.5G. The sphere is far smaller than the wavelength, and a value for a range is a mean over photon energy. The dip is the lowest clear local minimum from 390 to 750 nm, and its place is only rough.", "r²SCAN+rVV10 misplaces the f levels of La, so the transitions from or to them are unreliable.", "The lowest plasmon is taken as the first energy at which ε₁ rises through zero with an ε₂ under 2, or under 5 if that zero is sharp. The strongest peak of energy loss can lie far higher. Over 8 eV ε₁ often grazes zero, so the plasmon can be many eV wide, and another zero could have counted. Its energy hasn't been tested against measurement."], "values": {"unscreened_plasma_energy_of_free_electrons_eV": 2.95, "least_unscreened_plasma_energy_over_polarisations_eV": 2.31, "polarisation_of_plasmon_and_onset": "across c", "lowest_plasmon_eV": 9.07, "interband_onset_eV": null, "reflectance_percent": {"450 nm": 29, "550 nm": 35, "633 nm": 35, "650 nm": 35}, "permittivity_at_633_nm": {"ε1": 3.5, "ε2": 8.9}, "dip_in_reflectance": {"wavelength_nm": 470, "reflectance_percent": 28}, "interband_ε2": {"0.5 eV": 49, "0.75 eV": 34, "1 eV": 13, "1.25 eV": 13, "1.5 eV": 9.7, "2 eV": 8.8, "3 eV": 7.7, "5 eV": 7.5}, "colour_CIELAB": {"L*": 65, "a*": -1, "b*": 7, "C*": 7}, "sunlight_absorbed_by_an_opaque_piece_percent": 56, "daylight_through_a_10_nm_film_percent": 46, "width_of_hyperbolic_range_eV": 0.0, "absorption_of_a_small_sphere_in_water_um2_per_um3": {"400 to 700 nm": 17, "700 to 1350 nm": 12}, "mean_interband_ε2_from_800_to_2500_nm": 22}, "structure": {"cell": {"a": 4.773, "c": 17.682}, "sites": [["La", "4c", 0, 0.5, 0], ["La", "4e", 0, 0, 0.1757], ["Sb", "4e", 0, 0, 0.3612], ["O", "2a", 0, 0, 0]], "relaxed_in": "r²SCAN+rVV10", "starting_structure": "a calculated one from the Alexandria database"}, "ground_state": {"method": "r²SCAN+rVV10", "program": "dft", "energy_above_hull_meV_per_atom": 78, "magnetic_order": "none"}, "notes_on_the_results": {"notes": ["The free electrons' plasma energy is 2.95 eV (3.2 across c and 2.3 along c). The plasmon is given for light polarised across c, where the crystal conducts best. That polarisation's ε₁ first rises through zero at 1.63 eV, but with an ε₂ of 6.8 that is too damped to count as a plasmon. The lowest zero that is sharp, or has little loss, is the plasmon at 9.07 eV.", "Up to 8 eV, the mean ε₂ of the transitions between bands has local peaks of 52 at 0.6 eV and 12 at 3.8 eV. For light polarised across c, the ε₂ of the transitions between bands is already over 1 at 0.3 eV, the lowest energy that is looked at, so no onset is given. A clear window, in which it stays under 1 just above the plasmon, is looked for only where the plasmon lies under 5 eV.", "At 633 nm, depending on the polarisation, it reflects 34% across c and 37% along c, a contrast of 3 points.", "Between 0.5 and 5 eV, a small sphere of it in water absorbs with its most prominent peak at 1.59 eV, where its cross-section for each volume is 18 μm² per μm³ and ε is −1.1 + 7.0i for the polarisation that absorbs most. By 5 eV that cross-section has risen further, to 66. The sphere's plasmon needs ε₁ near −3.5 and a small ε₂.", "From 0.98 eV to 1.63 eV, ε₁ is negative for one polarisation and positive for another, and that is the widest of several such stretches. But to count as hyperbolic it has to be larger in size than ε₂ in both, and no such range is 0.05 eV wide. Within that stretch it comes nearest at 1.44 eV, where ε is −4.5 + 10i across c and 3.8 + 13i along c."]}, "run_times": {"this_property": ["r²SCAN+rVV10 single point with independent-particle optics (7 atoms, 392 k-points, 196-point k-mesh for the optics, 145 bands, k·p interpolation between the k-points): 49 s on 4 vCPUs (AMD EPYC)."]}}